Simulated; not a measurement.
{"formula": "Sc3BO6", "space_group": "Cmc2_1", "property": "Bader charges", "method": {"name": "r²SCAN, with Bader's analysis of the density", "program": "our DFT code", "known_error": "In our tests on over 100 crystals, our DFT code's and VASP's mean charges of an element differed by 0.01 e in the median, and by about 0.3 e at most, in perchlorates, where our DFT code's match a calculation with all the electrons."}, "notes": ["Sites are numbered by element in the order of the structure's list, and are given only where an element's atoms differ by 0.05 e or more.", "A Bader charge is not an oxidation state: in a salt it's usually smaller, and in an alloy it also counts how the atoms share the space.", "Our own script averages the atoms' charges, and gives any maximum of the density on a bond between two like atoms of a non-metal or metalloid to those atoms.", "The remaining notes are on the crystal's structure and ground state.", "The gap in r²SCAN is typically 20 to 30% too narrow, by our tests."], "structure": {"cell": {"a": 8.159, "b": 10.212, "c": 4.84}, "sites": [["Sc", "4a", 0, 0.1021, 0], ["Sc", "8b", 0.1903, 0.3933, 0.0569], ["B", "4a", 0, 0.3044, 0.6066], ["O", "4a", 0, 0.2942, 0.3001], ["O", "4a", 0, 0.4411, 0.72], ["O", "8b", 0.1447, 0.24, 0.742], ["O", "8b", 0.1617, 0.0198, 0.281]], "relaxed_in": "r²SCAN", "starting_structure": "a calculated one from the Alexandria database"}, "values": {"mean_charges_e": {"Sc": 2.1, "B": 2.41, "O": -1.45}, "charges_of_unlike_sites_e": {"O1": -1.54, "O2": -1.52, "O3": -1.5, "O4": -1.34}, "mean_basin_volumes_Å3": {"Sc": 8.4, "B": 1.3, "O": 12.4}}, "ground_state": {"method": "r²SCAN", "program": "our DFT code", "energy_above_hull_meV_per_atom": 56, "magnetic_order": "none"}, "run_times": {"this_property": ["Our DFT code, r²SCAN single point with Bader charges (20 atoms, 192 k-points): 43 s on 4 vCPUs (AMD EPYC)."]}}